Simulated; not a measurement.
{"formula": "Na5Pu3O12", "space_group": "P-62m", "property": "magnetic ground state among collinear orders", "method": {"name": "r²SCAN+U (U = 1 eV on Pu)", "program": "dft", "known_error": "Our tests don't give its error for the magnetic order of a compound of Np or Pu, and it can choose the wrong order, or give one to a crystal that really has none."}, "notes": ["The moments are spins alone, and a site's is that within a sphere whose radius is about 0.4 of its atom's shortest bond.", "A label such as O1 counts that element's sites, in the structure's order.", "The values with spin–orbit coupling rest on a further run, with no atom moved and the spins started along c. All the others leave it out. A small change in an actinide's spin doesn't show that the coupling matters little.", "The polarisation is averaged over about 0.1 eV.", "The moments on plutonium are the spins alone, without the orbital moment, which opposes the spin and is usually as large or larger. The real moments on plutonium, and their order, may be quite different, or they may vanish."], "caution": "Some of these results are doubtful; see the notes after them.", "values": {"magnetic_order": "ferromagnetic", "kind_of_order_is_decided_in_this_method": false, "net_moment_μB_per_formula_unit": 5.0, "magnetisation_T": 0.21, "site_moments_μB": {"Pu": 1.65, "O1": -0.11, "O2": -0.11, "O3": -0.1}, "spin_polarisation_at_fermi_level_percent": 100, "whole_band_gap_of_the_insulating_spin_eV": 1.94, "with_spin_orbit": {"sizes_of_spin_moments_μB": {"Pu": 1.51}, "net_spin_moment_μB_per_formula_unit": 4.68}, "without_it_on_the_same_k_points": {"sizes_of_spin_moments_μB": {"Pu": 1.65}, "net_spin_moment_μB_per_formula_unit": 5.0}, "list_of_orders": [{"order": "parallel spins", "energy_meV_per_magnetic_atom": 0}, {"order": "spins opposed in none of the Pu–Pu pairs at 3.45 Å, 1/3 at 5.50 Å and 2/3 at 5.60 Å", "energy_meV_per_magnetic_atom": 0.5}, {"order": "spins opposed in none of the Pu–Pu pairs at 3.45 Å, 2/3 at 5.50 Å and none at 5.60 Å", "energy_meV_per_magnetic_atom": 0.6}, {"order": "spins opposed in none of the Pu–Pu pairs at 3.45 Å, 2/3 at 5.50 Å and 2/3 at 5.60 Å", "energy_meV_per_magnetic_atom": 0.7}, {"order": "spins opposed in all of the Pu–Pu pairs at 3.45 Å, none at 5.50 Å and none at 5.60 Å", "energy_meV_per_magnetic_atom": 179}]}, "structure": {"cell": {"a": 9.579, "c": 3.445}, "sites": [["Na", "2c", "1/3", "2/3", 0], ["Na", "3f", 0.2853, 0, 0], ["Pu", "3g", 0.6627, 0, 0.5], ["O", "3f", 0.5272, 0, 0], ["O", "3f", 0.7986, 0, 0], ["O", "6k", 0.2201, 0.4443, 0.5]], "relaxed_in": "r²SCAN+U (U = 1 eV on Pu)", "starting_structure": "a calculated one from the Alexandria database"}, "ground_state": {"method": "r²SCAN+U", "program": "dft", "energy_above_hull_meV_per_atom": 34}, "notes_on_the_results": {"notes": ["By their coarse meshes of k-points, the list's energies can be several meV off.", "The magnetic order is undecided, since the lowest states are too close to rank with confidence. One of them has opposed spins and no net moment, and the values are for another.", "This is the lowest state found from ten collinear starts. The list's distances and energies, per Pu, are from rougher runs with fewer k-points, on the structure relaxed from parallel spins. With the full k-points, and relaxed only where that promised a gain, the best other state lies 0.4 meV per Pu higher. The best other state turns over less often than the simplest orders do, as with two layers up and two down, or unevenly, as with one spin in four. Against parallel spins, the lowest of the simplest lies at +175 meV per Pu with the full k-points. The list leaves out further states, from +83 up.", "The electrons with a U may settle in several states, and this is the lowest that a search found in this cell. A run that starts from free atoms' orbitals, with high parallel spins, ends instead in another metallic state. That lies 15 meV per atom above the lowest state that a search of the orbitals finds, with both on a starting guess that a learned potential had relaxed and DFT hadn't.", "It is a half-metal, with its gap in the minority spin.", "The crystal comes out as a metal with its U, which suits insulators: a U favours moments, and an order of charges or orbitals that would open a gap can be missed."]}}